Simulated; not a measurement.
{"formula": "DyCo3Ga2", "space_group": "P6/mmm", "property": "Bader charges", "method": {"name": "r²SCAN, with Bader's analysis of the density", "program": "our DFT code", "known_error": "In our tests on ten compounds of lanthanides with 4f in the core, our DFT code's charge on the lanthanide was 0.03 to 0.08 e higher than VASP's, and no other element's differed by more."}, "notes": ["Sites are numbered by element in the order of the structure's list, and are given only where an element's atoms differ by 0.05 e or more.", "A Bader charge is not an oxidation state: in a salt it's usually smaller, and in an alloy it also counts how the atoms share the space.", "Our own script averages the atoms' charges, and gives any maximum of the density on a bond between two like atoms of a non-metal or metalloid to those atoms.", "Electrons between the atoms, as in an electride, count as an atom's unless the density has a maximum there.", "The remaining notes are on the crystal's structure and ground state.", "Dy is calculated as trivalent, with its 4f electrons held in the core, so their moment and levels are left out. Its PAW file is pslibrary's, regenerated with an added f projector that was set by agreement with VASP.", "r²SCAN puts the magnetic metals Cr, Fe and Co too low in energy beside many of their compounds, so one that has been made can seem unstable, most of all where that element is among its competing phases.", "r²SCAN can give a metal moments that are too large, or that the real one lacks, and can choose the wrong order."], "values": {"mean_charges_e": {"Dy": 1.54, "Co": -0.42, "Ga": -0.14}, "charges_of_unlike_sites_e": {"Dy1": 1.47, "Dy2": 1.58, "Co1": -0.24, "Co2": -0.51}, "mean_basin_volumes_Å3": {"Dy": 16.0, "Co": 14.0, "Ga": 15.1}}, "structure": {"cell": {"a": 8.756, "c": 3.985}, "sites": [["Dy", "1a", 0, 0, 0], ["Dy", "2d", "1/3", "2/3", 0.5], ["Co", "3f", 0.5, 0, 0], ["Co", "6l", 0.1853, 0.3706, 0], ["Ga", "6k", 0.3075, 0, 0.5]], "relaxed_in": "r²SCAN", "starting_structure": "a calculated one from the Materials Project"}, "ground_state": {"method": "r²SCAN", "program": "our DFT code", "energy_above_hull_meV_per_atom": 59, "magnetic_order_without_4f_moments": "antiferromagnetic"}, "notes_on_the_results": {"notes": ["The remaining notes are on the crystal's structure and ground state.", "Another structure of this formula, one built by analogy with a form of TbCo₃Ga₂, in space group P-62m, lies 18 meV per atom below the crystal."]}, "run_times": {"this_property": ["Our DFT code, r²SCAN single point with Bader charges (36 atoms, 252 k-points, spin-polarised): 2.2 min on 16 vCPUs (AMD EPYC)."]}}